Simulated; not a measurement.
{"formula": "Ba2Pt3O8", "space_group": "C2/m", "property": "Seebeck coefficient against doping and temperature", "of": {"carriers": "electrons"}, "method": {"name": "Boltzmann equation at a constant relaxation time, on HSE06's bands with spin–orbit coupling, as our own script fitted them to its levels and r²SCAN's", "program": "The DFT code and BoltzTraP2 26.3.1", "known_error": "In our only tests with gaps over 1 eV in r²SCAN, on three oxides and TiCoSb, whose gaps reach 2.2 eV, it fell short of all 14 measured coefficients, typically by a third."}, "notes": ["BoltzTraP2 interpolated the bands from 149 k-points that symmetry leaves distinct, and misses further points near the edges by about 1 meV.", "Each mass is that of one parabolic band with as many electrons and the same conductivity or Seebeck coefficient.", "The values without an axis are for grains of all orientations side by side. In so low a symmetry the axes are the conductivity's principal ones, which are found anew at each doping and temperature.", "While one sign of carrier conducts, the coefficient depends on how the relaxation time changes with energy, and not on its length. The second set of values has scattering in proportion to the density of states, which in doped crystals missed measurements by more, nearly always falling short, and sometimes had the wrong sign.", "The highest power factor is sought among the dopings of 10¹⁷ to 10²¹ per cm³ that give the coefficient the carriers' own sign, and leave the Fermi level within 0.5 eV of the gap.", "Doping only moves the Fermi level in the static crystal's bands, which is crude at 10²¹ per cm³. Phonon drag and polarons are left out, and whether the crystal can be so doped or so heated isn't calculated.", "The remaining notes are on the crystal's structure and ground state.", "In our tests on compounds of Rh, Ir, Pd, Pt or Au with oxygen or a halogen, the gap in r²SCAN was typically 30 to 50% narrower than HSE06's, which may itself be too wide."], "caution": "The crystal's structure or ground state is in some doubt; see the notes after the results.", "values": {"net_doping_per_cm3": [1e+18, 1e+19, 1e+20, 1e+21], "seebeck_coefficient_microvolt_per_K": {"300 K": [-689, -490, -293, -104], "600 K": [-747, -549, -351, -153], "900 K": [-776, -578, -380, -180]}, "seebeck_coefficient_with_scattering_by_density_of_states_microvolt_per_K": {"300 K": [-656, -458, -263, -79], "600 K": [-720, -522, -323, -127], "900 K": [-754, -555, -357, -158]}, "seebeck_coefficient_by_axis_microvolt_per_K": {"best conducting": {"300 K": [-678, -480, -282, -91], "600 K": [-731, -533, -334, -134], "900 K": [-762, -564, -366, -166]}, "second": {"300 K": [-709, -510, -313, -127], "600 K": [-772, -574, -376, -178], "900 K": [-795, -597, -398, -197]}, "third": {"300 K": [-694, -496, -298, -104], "600 K": [-748, -550, -351, -153], "900 K": [-776, -578, -380, -180]}}, "conductivity_over_relaxation_time_1e18_per_ohm_m_s": {"300 K": [0.0087, 0.087, 0.86, 7.3], "600 K": [0.0065, 0.064, 0.64, 5.6], "900 K": [0.0049, 0.049, 0.48, 4.3]}, "conductivity_over_relaxation_time_by_axis_1e18_per_ohm_m_s": {"best conducting": {"300 K": [0.015, 0.15, 1.5, 12], "600 K": [0.01, 0.1, 0.99, 8.2], "900 K": [0.0071, 0.071, 0.7, 6.0]}, "second": {"300 K": [0.0072, 0.072, 0.72, 7.0], "600 K": [0.0065, 0.065, 0.65, 6.2], "900 K": [0.0055, 0.055, 0.54, 5.1]}, "third": {"300 K": [0.0037, 0.037, 0.36, 3.2], "600 K": [0.0028, 0.028, 0.27, 2.4], "900 K": [0.0021, 0.021, 0.21, 1.9]}}, "fermi_level_above_the_conduction_band_bottom_eV": {"300 K": [-0.15, -0.09, -0.03, 0.05], "600 K": [-0.35, -0.23, -0.11, 0.02], "900 K": [-0.57, -0.4, -0.22, -0.02]}, "conductivity_mass_in_electron_masses": {"300 K": [3.2, 3.2, 3.3, 3.8], "600 K": [4.4, 4.4, 4.4, 5.0], "900 K": [5.8, 5.8, 5.8, 6.5]}, "seebeck_mass_in_electron_masses": {"300 K": [4.5, 4.5, 4.5, 3.8], "600 K": [3.6, 3.6, 3.5, 3.1], "900 K": [3.0, 3.0, 3.0, 2.7]}, "highest_power_factor_over_relaxation_time_1e10_W_per_m_K2_s": {"300 K": 10, "600 K": 14, "900 K": 14}, "doping_at_that_power_factor_per_cm3": {"300 K": 4e+20, "600 K": 7e+20, "900 K": 9e+20}, "seebeck_coefficient_at_that_power_factor_microvolt_per_K": {"300 K": -177, "600 K": -189, "900 K": -194}, "gap_of_these_bands_eV": 2.56}, "structure": {"cell": {"a": 12.284, "b": 6.353, "c": 5.442, "beta": 109.95}, "sites": [["Ba", "4i", 0.2812, 0, 0.8282], ["Pt", "2a", 0, 0, 0], ["Pt", "4h", 0, 0.2519, 0.5], ["O", "4i", 0.0845, 0, 0.3973], ["O", "4i", 0.4086, 0, 0.5499], ["O", "8j", 0.0927, 0.2213, 0.8863]], "relaxed_in": "r²SCAN", "starting_structure": "a calculated one from the Alexandria database"}, "ground_state": {"method": "r²SCAN", "program": "dft", "energy_above_hull_meV_per_atom": 36, "magnetic_order": "none"}, "notes_on_the_results": {"notes": ["The bands are r²SCAN's, corrected by a fit to HSE06's own levels at 39 k-points. Near the edges the fit misses a point that is left out of it by about 3 meV, on average.", "The bands have a gap of 2.56 eV, against a gap of 1.21 eV in r²SCAN with spin–orbit coupling.", "Within 0.3 eV of their bottom, the conduction bands have minima at a point near k = (0, 0.39, 0.5) (2 valleys). Here k is in the reciprocal axes of the conventional cell. Valleys with a barrier of under 15 meV between them count as one.", "The remaining notes are on the crystal's structure and ground state.", "Learned potentials relaxed some other structures of this formula and put them higher, and DFT didn't calculate them, so one may still be lower."]}, "run_times": {"this_property": ["r²SCAN+SOC single point with band energies, 4 runs (13 atoms, 48 k-points): from 12 s (bands at 9 k-points) to 52 s (bands at 120 k-points) on 16 vCPUs (Intel Xeon), summing to 1.9 min.", "Gaussian-process model of a hybrid's correction to the bands, 3 runs: 1 s each on 4 vCPUs (AMD EPYC), summing to 3 s.", "HSE06+SOC single point with band energies, 2 runs (13 atoms, 24 k-points, light settings): 2.4 min (bands at 12 k-points) and 2.6 min (bands at 18 k-points) on 16 vCPUs (Intel Xeon).", "BoltzTraP2, band interpolation and Boltzmann transport (13 atoms, 8 bands, 149 irreducible k-points): 4 s on 4 vCPUs (AMD EPYC).", "BoltzTraP2, band interpolation and search for valleys (13 atoms, 8 bands, 149 irreducible k-points): 2 s on 4 vCPUs (AMD EPYC).", "Together these used 1.8 vCPU-hours."]}}